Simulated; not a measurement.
{"formula": "Ce3TiSb5", "space_group": "P6_3/mcm", "property": "a calculation that gave no result", "of": {"calculation": "a slab", "settings": {"faces": 3, "most_electrons": 2100, "hybrid_electrons": 1200, "states": true, "thickness": 12, "hybrid": false}, "face": "(0 0 0 1)", "cut": "2 of 2"}, "method": {"name": "a slab, for the crystal as relaxed in r²SCAN+rVV10", "program": "dft"}, "notes": ["The remaining notes are on the crystal's structure and ground state.", "r²SCAN leaves the 4f electron of trivalent Ce at the Fermi level, which can make an insulator a metal. A partly filled 4f shell has several states in r²SCAN, and a calculation can end in one that is up to 0.1 eV per atom above the lowest.", "r²SCAN+rVV10 can give a metal moments that are too large, or that the real one lacks, and can choose the wrong order."], "caution": "Some of these results are doubtful; see the notes after them.", "structure": {"cell": {"a": 9.429, "c": 6.217}, "sites": [["Ce", "6g", 0.3833, 0, 0.25], ["Ti", "2b", 0, 0, 0], ["Sb", "4d", "1/3", "2/3", 0], ["Sb", "6g", 0.7479, 0, 0.25]], "relaxed_in": "r²SCAN+rVV10", "starting_structure": "a measured one from the Crystallography Open Database"}, "ground_state": {"method": "r²SCAN+rVV10", "program": "dft", "energy_above_hull_meV_per_atom": 0, "magnetic_order": "ferromagnetic", "kind_of_order_is_decided_in_this_method": false}, "notes_on_the_results": {"notes": ["Those differ slightly, which adds to the error of any difference between the runs, and can by itself fail a check.", "The slab of (0 0 0 1) gave no values. A run needed more time or memory than it was given.", "The remaining notes are on the crystal's structure and ground state.", "The magnetic order is undecided, since the lowest states are too close to rank with confidence."]}, "run_times": {"this_calculation": ["The learned potential PET-OMat, first guess at the structure, which DFT may not use (18 atoms): 6 s on 4 vCPUs (AMD EPYC).", "The learned potential PET-OMat, screening and relaxations of candidate slabs, 3 runs (at most 96 atoms): from 22 s (1 face) to 90 s (11 faces) on 16 vCPUs (Intel Xeon), summing to 2.7 min.", "r²SCAN+rVV10 relaxation in a fixed cell (36 atoms, 24 k-points, spin-polarised, cell with vacuum, 4 steps): 29 min on 16 vCPUs (Intel Xeon).", "r²SCAN+rVV10 relaxation in a fixed cell (36 atoms, 16 k-points, spin-polarised, cell with vacuum, 6 steps): 2.7 h on 32 vCPUs (Intel Xeon).", "r²SCAN+rVV10 single point, 3 runs (spin-polarised): from 4.8 min (18 atoms, 396 k-points) to 38 min (36 atoms, 54 k-points, cell with vacuum) on 16 vCPUs (Intel Xeon), summing to 56 min.", "r²SCAN+rVV10 single point (36 atoms, 36 k-points, spin-polarised, cell with vacuum): 75 min on 32 vCPUs (Intel Xeon).", "r²SCAN+rVV10 relaxation in a fixed cell, with its SCF unconverged (36 atoms, 16 k-points, spin-polarised, cell with vacuum): 24 min on 16 vCPUs (Intel Xeon).", "r²SCAN+rVV10 relaxation in a fixed cell, with its SCF unconverged, 2 runs (72 atoms, 12 k-points, spin-polarised, cell with vacuum): 68 min to 1.8 h each on 32 vCPUs (Intel Xeon).", "r²SCAN+rVV10 single point, with its SCF unconverged (36 atoms, 36 k-points, spin-polarised, cell with vacuum): 71 min on 16 vCPUs (Intel Xeon).", "r²SCAN+rVV10 relaxation in a fixed cell, out of memory (72 atoms, 12 k-points, spin-polarised, cell with vacuum): 4 s on 32 vCPUs (Intel Xeon).", "r²SCAN+rVV10 relaxation in a fixed cell, 2 runs (54 atoms, 16 k-points, spin-polarised, cell with vacuum): 34 min (7 steps) and 1.8 h (15 steps) on 16 vCPUs (Intel Xeon).", "r²SCAN+rVV10 single point, 3 runs (spin-polarised): from 6.0 min (18 atoms, 420 k-points) to 38 min (54 atoms, 30 k-points, cell with vacuum) on 16 vCPUs (Intel Xeon), summing to 82 min.", "Together these used 329 vCPU-hours."]}}